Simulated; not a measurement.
{"series": "Wet etching by HF, with 3 further water molecules: M(OH)₃–OSi(OH)₃", "what_changes": "the element M", "about": "These values are gathered from the members' own records, and the series may have further members that aren't given here. A pair of members is compared in the methods that have both. The methods disagree on it if two put it in opposite orders, each by more than any stated margin, and it's otherwise too close to tell if one is within that margin. Signs are counted likewise. A percentage is null where the mean size is within the margin. Agreement between methods doesn't show that they're right.", "quantities": [{"quantity": "the free-energy barrier at 25 °C, in kJ/mol, as the largest rise from the separate reactants, their complex or an intermediate", "methods_and_checks": ["Each cluster is a free molecule, whose name gives the bond that breaks after a dash, or as atoms 1 and 2 of its SMILES, and one step's rate isn't a film's etch rate. The functionals' values are def2-TZVPD single points by PySCF 2.15.1, in SMD water unless another continuum is named, on B3LYP-D4's structures, which a learned potential proposed, and with B3LYP-D4's vibrations. Any CCSD(T) is Psi4 1.11's DLPNO, with MP2's correction to the basis limit and ωB97M-V's solvation. The separate reactants are the cluster alone, and the etchant with its waters, each at 1 mol/L but for water, which is pure. Every method's barrier is along the path whose top is the lowest found by ωB97M-V, though it may start from a minimum beside that path, and every method's highest free energy is on that same path, which needn't be the lowest by the other methods. These calculations missed their check against measurements. ωB97M-V's barriers are 13 kJ/mol (17%) off on average for molecules in water, and order 49 of 53 clearly different pairs rightly, but its differences are about as far off as the measured ones are large. Against films' etch rates it's 27 kJ/mol (30%) off for Si, Ge and their compounds, and 44 (54%) too low for metals' oxides. It orders only 24 of 35 clear pairs of films rightly, and wrongly makes nitride faster than silica in dilute HF, and Ge slower than Si in H₂O₂.", {"for": ["Sn(OH)₃–OSi(OH)₃", "Ti(OH)₃–OSi(OH)₃", "Zr(OH)₃–OSi(OH)₃", "Hf(OH)₃–OSi(OH)₃"], "about": "A metal starts with at most four neighbours here, fewer than it has in many solids, and so may react far more easily than its film. Its levels include its uptake of water, which is taken to be fast, so they aren't like for like with a nonmetal's. It can take up only the case's own few waters, which it shares with any second metal, so it may still have too few."}], "members": [{"member": "Si(OH)₃–OSi(OH)₃", "note": "Associative.", "ωB97M-V": 58.3, "PBE0-D3(BJ)": 54.5, "r²SCAN-D4": 47.8, "LC-ωPBE-D3(BJ)": 59.5, "CCSD(T)": 71.1, "ωB97M-V in C-PCM": 62.7}, {"member": "Ge(OH)₃–OSi(OH)₃", "note": "Associative.", "ωB97M-V": 30.1, "PBE0-D3(BJ)": 28.3, "r²SCAN-D4": 23.3, "LC-ωPBE-D3(BJ)": 33.2, "ωB97M-V in C-PCM": 30.7}, {"member": "Sn(OH)₃–OSi(OH)₃", "note": "Binding first.", "ωB97M-V": 48.2, "PBE0-D3(BJ)": 43.6, "r²SCAN-D4": 49.7, "LC-ωPBE-D3(BJ)": 48.5, "ωB97M-V in C-PCM": 51.6}, {"member": "Ti(OH)₃–OSi(OH)₃", "note": "Binding first.", "ωB97M-V": 45.7, "PBE0-D3(BJ)": 39.8, "r²SCAN-D4": 44.0, "LC-ωPBE-D3(BJ)": 34.5, "ωB97M-V in C-PCM": 56.7}, {"member": "Zr(OH)₃–OSi(OH)₃", "note": "Binding first.", "ωB97M-V": 56.2, "PBE0-D3(BJ)": 48.7, "r²SCAN-D4": 49.5, "LC-ωPBE-D3(BJ)": 53.7, "ωB97M-V in C-PCM": 74.9}, {"member": "Hf(OH)₃–OSi(OH)₃", "note": "Binding first.", "ωB97M-V": 57.6, "PBE0-D3(BJ)": 60.6, "r²SCAN-D4": 54.0, "LC-ωPBE-D3(BJ)": 57.9, "ωB97M-V in C-PCM": 53.4}], "agreement": {"margin": 4.0, "all methods": {"on_each_member's_sign": {"agree": 6, "disagree": 0}, "on_each_pair's_order": {"agree": 5, "disagree": 4, "too_close_to_tell": 6}}, "PBE0-D3(BJ) against ωB97M-V": {"on_each_member's_sign": {"agree": 6, "disagree": 0}, "on_each_pair's_order": {"agree": 11, "disagree": 0, "too_close_to_tell": 4}, "mean_difference": -3.43, "mean_absolute_difference_as_percent_of_the_mean_size": 9.0, "mean_absolute_difference_in_changes_between_members_as_percent_of_their_mean_size": 35.5}, "r²SCAN-D4 against ωB97M-V": {"on_each_member's_sign": {"agree": 6, "disagree": 0}, "on_each_pair's_order": {"agree": 8, "disagree": 0, "too_close_to_tell": 7}, "mean_difference": -4.63, "mean_absolute_difference_as_percent_of_the_mean_size": 10.4, "mean_absolute_difference_in_changes_between_members_as_percent_of_their_mean_size": 42.4}, "LC-ωPBE-D3(BJ) against ωB97M-V": {"on_each_member's_sign": {"agree": 6, "disagree": 0}, "on_each_pair's_order": {"agree": 10, "disagree": 0, "too_close_to_tell": 5}, "mean_difference": -1.47, "mean_absolute_difference_as_percent_of_the_mean_size": 6.3, "mean_absolute_difference_in_changes_between_members_as_percent_of_their_mean_size": 44.7}, "ωB97M-V in C-PCM against ωB97M-V": {"on_each_member's_sign": {"agree": 6, "disagree": 0}, "on_each_pair's_order": {"agree": 9, "disagree": 0, "too_close_to_tell": 6}, "mean_difference": 5.65, "mean_absolute_difference_as_percent_of_the_mean_size": 14.3, "mean_absolute_difference_in_changes_between_members_as_percent_of_their_mean_size": 79.4}}}, {"quantity": "the path's highest free energy above the separate reactants at 25 °C, in kJ/mol", "methods_and_checks": ["Each cluster is a free molecule, whose name gives the bond that breaks after a dash, or as atoms 1 and 2 of its SMILES, and one step's rate isn't a film's etch rate. The functionals' values are def2-TZVPD single points by PySCF 2.15.1, in SMD water unless another continuum is named, on B3LYP-D4's structures, which a learned potential proposed, and with B3LYP-D4's vibrations. Any CCSD(T) is Psi4 1.11's DLPNO, with MP2's correction to the basis limit and ωB97M-V's solvation. The separate reactants are the cluster alone, and the etchant with its waters, each at 1 mol/L but for water, which is pure. Every method's barrier is along the path whose top is the lowest found by ωB97M-V, though it may start from a minimum beside that path, and every method's highest free energy is on that same path, which needn't be the lowest by the other methods. These calculations missed their check against measurements. ωB97M-V's barriers are 13 kJ/mol (17%) off on average for molecules in water, and order 49 of 53 clearly different pairs rightly, but its differences are about as far off as the measured ones are large. Against films' etch rates it's 27 kJ/mol (30%) off for Si, Ge and their compounds, and 44 (54%) too low for metals' oxides. It orders only 24 of 35 clear pairs of films rightly, and wrongly makes nitride faster than silica in dilute HF, and Ge slower than Si in H₂O₂.", {"for": ["Sn(OH)₃–OSi(OH)₃", "Ti(OH)₃–OSi(OH)₃", "Zr(OH)₃–OSi(OH)₃", "Hf(OH)₃–OSi(OH)₃"], "about": "A metal starts with at most four neighbours here, fewer than it has in many solids, and so may react far more easily than its film. Its levels include its uptake of water, which is taken to be fast, so they aren't like for like with a nonmetal's. It can take up only the case's own few waters, which it shares with any second metal, so it may still have too few."}], "members": [{"member": "Si(OH)₃–OSi(OH)₃", "ωB97M-V": 58.3, "PBE0-D3(BJ)": 54.5, "r²SCAN-D4": 47.8, "LC-ωPBE-D3(BJ)": 59.5, "CCSD(T)": 71.1, "ωB97M-V in C-PCM": 62.7}, {"member": "Ge(OH)₃–OSi(OH)₃", "ωB97M-V": 30.1, "PBE0-D3(BJ)": 28.3, "r²SCAN-D4": 19.7, "LC-ωPBE-D3(BJ)": 33.2, "ωB97M-V in C-PCM": 30.7}, {"member": "Sn(OH)₃–OSi(OH)₃", "ωB97M-V": -0.1, "PBE0-D3(BJ)": 5.8, "r²SCAN-D4": -7.0, "LC-ωPBE-D3(BJ)": 4.7, "ωB97M-V in C-PCM": -3.8}, {"member": "Ti(OH)₃–OSi(OH)₃", "ωB97M-V": 3.5, "PBE0-D3(BJ)": 10.7, "r²SCAN-D4": 1.5, "LC-ωPBE-D3(BJ)": 1.3, "ωB97M-V in C-PCM": 6.5}, {"member": "Zr(OH)₃–OSi(OH)₃", "ωB97M-V": -13.6, "PBE0-D3(BJ)": 4.0, "r²SCAN-D4": -15.1, "LC-ωPBE-D3(BJ)": -5.1, "ωB97M-V in C-PCM": -31.6}, {"member": "Hf(OH)₃–OSi(OH)₃", "ωB97M-V": -24.6, "PBE0-D3(BJ)": -5.3, "r²SCAN-D4": -23.9, "LC-ωPBE-D3(BJ)": -15.7, "ωB97M-V in C-PCM": -43.3}], "agreement": {"margin": 4.0, "all methods": {"on_each_member's_sign": {"agree": 3, "disagree": 1, "too_close_to_tell": 2}, "on_each_pair's_order": {"agree": 13, "disagree": 0, "too_close_to_tell": 2}}, "PBE0-D3(BJ) against ωB97M-V": {"on_each_member's_sign": {"agree": 3, "disagree": 0, "too_close_to_tell": 3}, "on_each_pair's_order": {"agree": 13, "disagree": 0, "too_close_to_tell": 2}, "mean_difference": 7.4, "mean_absolute_difference_as_percent_of_the_mean_size": 42.7, "mean_absolute_difference_in_changes_between_members_as_percent_of_their_mean_size": 31.9}, "r²SCAN-D4 against ωB97M-V": {"on_each_member's_sign": {"agree": 4, "disagree": 0, "too_close_to_tell": 2}, "on_each_pair's_order": {"agree": 14, "disagree": 0, "too_close_to_tell": 1}, "mean_difference": -5.1, "mean_absolute_difference_as_percent_of_the_mean_size": 24.6, "mean_absolute_difference_in_changes_between_members_as_percent_of_their_mean_size": 16.0}, "LC-ωPBE-D3(BJ) against ωB97M-V": {"on_each_member's_sign": {"agree": 4, "disagree": 0, "too_close_to_tell": 2}, "on_each_pair's_order": {"agree": 14, "disagree": 0, "too_close_to_tell": 1}, "mean_difference": 4.05, "mean_absolute_difference_as_percent_of_the_mean_size": 22.0, "mean_absolute_difference_in_changes_between_members_as_percent_of_their_mean_size": 14.4}, "ωB97M-V in C-PCM against ωB97M-V": {"on_each_member's_sign": {"agree": 4, "disagree": 0, "too_close_to_tell": 2}, "on_each_pair's_order": {"agree": 14, "disagree": 0, "too_close_to_tell": 1}, "mean_difference": -5.4, "mean_absolute_difference_as_percent_of_the_mean_size": 37.2, "mean_absolute_difference_in_changes_between_members_as_percent_of_their_mean_size": 33.3}}}, {"quantity": "the free energy of the whole reaction with the neutral reagent, between separate molecules with no explicit water at 25 °C, in kJ/mol", "methods_and_checks": ["Each cluster is a free molecule, whose name gives the bond that breaks after a dash, or as atoms 1 and 2 of its SMILES, and one step's rate isn't a film's etch rate. The functionals' values are def2-TZVPD single points by PySCF 2.15.1, in SMD water unless another continuum is named, on B3LYP-D4's structures, which a learned potential proposed, and with B3LYP-D4's vibrations. Any CCSD(T) is Psi4 1.11's DLPNO, with MP2's correction to the basis limit and ωB97M-V's solvation. The separate reactants are the cluster alone, and the etchant with its waters, each at 1 mol/L but for water, which is pure.", "Against eight measured equilibria, ωB97M-V's net reactions are 28 kJ/mol (109%) too favourable for the four in which HF replaces a borate's OH, and 6 (47%) off on average for the rest.", "Against the NBS tables (Wagman et al., J. Phys. Chem. Ref. Data 11, Suppl. 2, 1982), ωB97M-V in SMD hydrates a lone HF 14 kJ/mol (43%) too weakly, and a water 4 kJ/mol (16%) too strongly, which by itself makes the side with HF too high."], "members": [{"member": "Si(OH)₃–OSi(OH)₃", "ωB97M-V": -34.1, "PBE0-D3(BJ)": -32.7, "r²SCAN-D4": -37.0, "LC-ωPBE-D3(BJ)": -31.2, "CCSD(T)": -33.4, "ωB97M-V in C-PCM": -30.8}, {"member": "Ge(OH)₃–OSi(OH)₃", "ωB97M-V": -26.5, "PBE0-D3(BJ)": -24.8, "r²SCAN-D4": -28.9, "LC-ωPBE-D3(BJ)": -25.0, "CCSD(T)": -22.8, "ωB97M-V in C-PCM": -19.1}, {"member": "Sn(OH)₃–OSi(OH)₃", "ωB97M-V": -30.5, "PBE0-D3(BJ)": -28.9, "r²SCAN-D4": -33.4, "LC-ωPBE-D3(BJ)": -30.2, "CCSD(T)": -26.1, "ωB97M-V in C-PCM": -25.8}, {"member": "Ti(OH)₃–OSi(OH)₃", "ωB97M-V": -45.2, "PBE0-D3(BJ)": -42.4, "r²SCAN-D4": -47.1, "LC-ωPBE-D3(BJ)": -46.6, "CCSD(T)": -35.7, "ωB97M-V in C-PCM": -42.2}, {"member": "Zr(OH)₃–OSi(OH)₃", "ωB97M-V": -42.5, "PBE0-D3(BJ)": -40.9, "r²SCAN-D4": -46.2, "LC-ωPBE-D3(BJ)": -43.2, "CCSD(T)": -38.0, "ωB97M-V in C-PCM": -37.5}, {"member": "Hf(OH)₃–OSi(OH)₃", "ωB97M-V": -39.2, "PBE0-D3(BJ)": -38.3, "r²SCAN-D4": -43.3, "LC-ωPBE-D3(BJ)": -40.0, "CCSD(T)": -35.7, "ωB97M-V in C-PCM": -32.9}], "agreement": {"margin": 4.0, "all methods": {"on_each_member's_sign": {"agree": 6, "disagree": 0}, "on_each_pair's_order": {"agree": 8, "disagree": 0, "too_close_to_tell": 7}}, "PBE0-D3(BJ) against ωB97M-V": {"on_each_member's_sign": {"agree": 6, "disagree": 0}, "on_each_pair's_order": {"agree": 11, "disagree": 0, "too_close_to_tell": 4}, "mean_difference": 1.67, "mean_absolute_difference_as_percent_of_the_mean_size": 4.6, "mean_absolute_difference_in_changes_between_members_as_percent_of_their_mean_size": 7.7}, "r²SCAN-D4 against ωB97M-V": {"on_each_member's_sign": {"agree": 6, "disagree": 0}, "on_each_pair's_order": {"agree": 10, "disagree": 0, "too_close_to_tell": 5}, "mean_difference": -2.98, "mean_absolute_difference_as_percent_of_the_mean_size": 8.2, "mean_absolute_difference_in_changes_between_members_as_percent_of_their_mean_size": 11.1}, "LC-ωPBE-D3(BJ) against ωB97M-V": {"on_each_member's_sign": {"agree": 6, "disagree": 0}, "on_each_pair's_order": {"agree": 11, "disagree": 0, "too_close_to_tell": 4}, "mean_difference": 0.3, "mean_absolute_difference_as_percent_of_the_mean_size": 3.5, "mean_absolute_difference_in_changes_between_members_as_percent_of_their_mean_size": 21.8}, "CCSD(T) against ωB97M-V": {"on_each_member's_sign": {"agree": 6, "disagree": 0}, "on_each_pair's_order": {"agree": 8, "disagree": 0, "too_close_to_tell": 7}, "mean_difference": 4.38, "mean_absolute_difference_as_percent_of_the_mean_size": 12.1, "mean_absolute_difference_in_changes_between_members_as_percent_of_their_mean_size": 35.4}, "ωB97M-V in C-PCM against ωB97M-V": {"on_each_member's_sign": {"agree": 6, "disagree": 0}, "on_each_pair's_order": {"agree": 10, "disagree": 0, "too_close_to_tell": 5}, "mean_difference": 4.95, "mean_absolute_difference_as_percent_of_the_mean_size": 13.6, "mean_absolute_difference_in_changes_between_members_as_percent_of_their_mean_size": 23.3}}}]}